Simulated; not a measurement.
{"film": "amorphous InGaZnO₄", "guest": "Be", "charge": "+2", "method": "Plane-wave PAW DFT in our DFT code, at Γ, in fixed periodic cells with one added atom of the guest. Many starts were proposed by a learned potential, and r²SCAN found every structure here, with a cutoff of 330 eV, coarse grids and a held total spin. Energies are single points at those structures, with a free spin and the program's search for lower electronic states, in r²SCAN, r²SCAN+rVV10 and PBEsol at 570 eV, and in HSE06 and DD-PBE0 at 510 eV. (The cutoffs are smooth, and the program's warnings quote their upper ends, 10% higher.) Another method may prefer another site, spin or path than r²SCAN's. DD-PBE0 is PBE0 with 1/ε∞ of exact exchange, here 0.25. A full shell with a wide gap was tested for a magnetic state only in r²SCAN. There is no spin–orbit coupling, and no thermal or zero-point term. A cell's highest filled and lowest empty Kohn–Sham levels are given where they lie at the guest, shifted for its images, which can put them outside the gap.", "cells": "The film is modelled by 6 periodic cells, with no surface, which were chosen from 8 for a low energy and a wide gap. First the learned potential PET-MAD-S 1.6 quenched them from the melt at a median rate of about 60 K/ps, with springs to keep hot anions from pairing. r²SCAN, in an earlier build of our DFT code, then aged each by keeping whichever of over 100 local disturbances lowered it, and r²SCAN+rVV10 relaxed it to zero stress. This record uses 3 of them.", "check_against_measurements": "This film and charge haven't been checked. In the method's main check, which it missed, singly charged ions' barriers in SiO₂ and As₂Se₃ were about a quarter too low. Six looser comparisons were from 56% too low to 31% too high, and four disputed or doubtful measurements were missed by factors of 2 to 9.", "known_errors": "Cells' barriers scatter by a median 21% of their mean. A missed chain leaves a barrier too high, and a missed site too low. Searched twice as hard from another seed, 11 barriers under 2.8 eV moved by a mean of 7% (37% at worst). Higher ones are usually too high: 11 moved by a mean of 12% (39% at worst), mostly downwards. The RPA, at r²SCAN's structures, differed from 113 full shells' barriers by a mean of 4%, and VASP's r²SCAN from 14 barriers by 1%. In cells four times as large, 9 barriers at charge +1 moved by a mean of 1.4%, and 3 other saddles weren't found again. Real films have rarer and deeper traps, and other defects, than a few small cells do.", "film_alone": {"atoms_in_a_cell": {"Ga": 15, "In": 15, "O": 60, "Zn": 15}, "density_g_per_cm3": 6.12, "r²SCAN_permittivity_at_Γ_as_a_median_of_three_cells": {"static": 12.6, "optical": 3.97}, "gap_at_Γ_eV": {"r²SCAN": 1.51, "r²SCAN+rVV10": 1.47, "PBEsol": 0.96, "HSE06": 2.66, "DD-PBE0": 3.38}}, "definitions": "A cell's barrier is the highest top on the lowest chain of hops found that takes the guest from its lowest site to a site at least 10 Å away, and counts from the lowest site. The search, in r²SCAN, pulled the guest from the low sites in many directions, ran elastic bands between some of them, converged the saddles that mattered, and relaxed to both sides of each. The other methods were run only at the first site and r²SCAN's one or two highest tops, so they can miss their own highest. It's that atom's own barrier, with no field and no other defect. The charge is the whole cell's, and the barrier has no correction for its images. The film's strain energy is that of its atoms as they stand, with the guest taken away, over the untouched film. Its lasting change compares the last site with the first, each emptied and relaxed. Two of the film's atoms count as bonded up to 0.33 Å over their covalent radii's sum, unless both are Si, Ge, B or P and they share two or more N, O or C neighbours. A bond is listed as broken or made only if their distance also changes by over 0.5 Å, and a metal's contacts with metals, Si or Ge aren't listed.", "this_charge's_mean_energy_over_the_stablest_at_mid-gap_eV": {"r²SCAN": 0.0, "HSE06": 0.0}, "mean_barrier_eV": {"r²SCAN": 2.37, "r²SCAN+rVV10": 2.37, "PBEsol": 2.17, "HSE06": 2.43, "DD-PBE0": 2.43}, "methods_spread_percent_of_r²SCAN's": 11, "methods_agree_on_the_cells'_order": true, "rates": {"about": "log₁₀ of the rate a second of such a move, from each method's mean barrier, with an assumed prefactor of 10¹³ a second, no field, and the film and the charge unchanged. An error of 0.2 eV is 1.5 powers of ten at 400 °C.", "100 °C": {"r²SCAN": -19.0, "r²SCAN+rVV10": -19.0, "PBEsol": -16.3, "HSE06": -19.8, "DD-PBE0": -19.8, "r²SCAN's_slowest_and_fastest_cells": [-22.9, -12.7]}, "400 °C": {"r²SCAN": -4.7, "r²SCAN+rVV10": -4.7, "PBEsol": -3.2, "HSE06": -5.2, "DD-PBE0": -5.2, "r²SCAN's_slowest_and_fastest_cells": [-6.9, -1.3]}}, "by_cell": {"cell 1": {"search": "8 paths that a learned potential proposed, 167 pulls and 14 bands met 148 sites and 33 converged saddles, in 8,202 force calls, of which the last 4,034 gained little or nothing.", "barrier_eV": {"r²SCAN": 2.56, "r²SCAN+rVV10": 2.56, "PBEsol": 2.36, "HSE06": 2.58, "DD-PBE0": 2.59}, "r²SCAN": {"lowest_site": {"film's_bonds_changed": {"broken": {"Ga–O": 2, "Zn–O": 1}, "made": {"Ga–O": 3}}, "neighbours_Å": "O 1.64, O 1.66, O 1.68, O 1.69", "guest's_Bader_charge_e": 1.76, "cell's_moment_μB": 0, "film's_strain_energy_eV": 3.78, "atoms_within_3.6_Å_of_the_guest_xyz": "O -1.47 0.59 -0.45; O 0.90 -0.01 -1.39; O 0.74 0.96 1.17; O -0.04 -1.63 0.43; In -0.92 0.16 -2.48; Ga -0.34 0.73 2.75; Ga -0.72 -2.60 -1.06; O -2.04 -0.04 2.23; In 2.55 -0.38 1.65; Ga 2.58 0.69 -1.63; O 0.78 -0.86 2.96; Ga -0.10 -2.37 2.15; Zn -3.18 -0.50 0.20; Zn -2.09 2.45 -0.32; In 1.08 3.00 0.64; O -2.48 -1.84 -1.16; O -0.37 3.23 -0.96; O -0.42 -1.88 -2.95; O 2.28 2.47 -1.09"}, "highest_top": {"distance_from_the_lowest_site_Å": 3.7, "film's_bonds_changed_since_then": {"broken": {"Ga–O": 4, "In–O": 1, "Zn–O": 2}, "made": {"Ga–O": 4, "In–O": 1, "Zn–O": 1}}, "neighbours_Å": "O 1.53, O 1.57, O 1.70, O 2.06, In 2.50", "guest's_Bader_charge_e": 1.75, "cell's_moment_μB": 0, "film's_strain_energy_eV": 5.04, "atoms_within_3.6_Å_of_the_guest_xyz": "O -0.32 1.34 0.68; O 0.22 -1.33 0.81; O 0.98 0.19 -1.37; O -1.31 -0.79 -1.38; Ga -0.66 0.71 -2.26; In 0.46 -2.09 -1.30; Ga 0.18 1.04 2.47; In 2.32 -1.40 1.57; O 2.54 -1.83 -0.47; O -2.12 1.70 -1.66; Ga 2.88 -0.14 -1.47; O 1.62 0.03 2.85; Zn -0.91 -2.79 1.59; In -3.30 0.02 -0.78; Ga -0.28 3.29 0.87"}, "hops": [{"top_eV": 2.22, "neighbours_at_the_top_Å": "O 1.58, O 1.59, O 1.67", "next_site_eV": 1.68, "neighbours_there_Å": "O 1.53, O 1.57, O 1.59", "guest_moves_Å": 1.8, "film's_largest_move_Å": 1.7}, {"top_eV": 2.56, "neighbours_at_the_top_Å": "O 1.53, O 1.57, O 1.70, O 2.06, In 2.50", "next_site_eV": 0.02, "neighbours_there_Å": "O 1.59, O 1.60, O 1.65, O 1.74", "guest_moves_Å": 6.6, "film's_largest_move_Å": 1.9, "lesser_sites_passed": 11}, {"top_eV": 1.32, "neighbours_at_the_top_Å": "O 1.55, O 1.61, O 1.70, O 1.91, Zn 2.21", "next_site_eV": 0.47, "neighbours_there_Å": "O 1.63, O 1.63, O 1.65, O 1.69", "guest_moves_Å": 1.5, "film's_largest_move_Å": 2.5, "lesser_sites_passed": 1}, {"top_eV": 2.07, "neighbours_at_the_top_Å": "O 1.49, O 1.49, O 2.00, O 2.09", "next_site_eV": 1.1, "neighbours_there_Å": "O 1.58, O 1.60, O 1.69, O 1.76", "guest_moves_Å": 2.5, "film's_largest_move_Å": 1.5}, {"top_eV": 1.71, "neighbours_at_the_top_Å": "O 1.58, O 1.62, O 1.66, O 2.11", "next_site_eV": 0.4, "neighbours_there_Å": "O 1.56, O 1.57, O 1.58", "guest_moves_Å": 0.3, "film's_largest_move_Å": 1.8}, {"top_eV": 1.22, "top_is": "a site with next to no barrier beside it", "neighbours_at_the_top_Å": "O 1.62, O 1.66, O 1.70, O 1.87", "next_site_eV": 1.22, "neighbours_there_Å": "O 1.62, O 1.66, O 1.70, O 1.87", "guest_moves_Å": 1.6, "film's_largest_move_Å": 0.7}], "film's_bonds_changed_at_the_end": {"broken": {"Ga–O": 3, "Zn–O": 1}, "made": {"Ga–O": 2, "Zn–O": 1}}, "lasting_change_in_the_film_eV": -0.71}}, "cell 2": {"search": "8 paths that a learned potential proposed, 191 pulls and 10 bands met 136 sites and 32 converged saddles, in 8,432 force calls, of which the last 3,825 gained little or nothing.", "barrier_eV": {"r²SCAN": 2.66, "r²SCAN+rVV10": 2.63, "PBEsol": 2.43, "HSE06": 2.8, "DD-PBE0": 2.81}, "r²SCAN": {"lowest_site": {"film's_bonds_changed": {"broken": {"Ga–O": 1, "In–O": 2, "Zn–O": 1}, "made": {"In–O": 3}}, "neighbours_Å": "O 1.61, O 1.63, O 1.68, O 1.73", "guest's_Bader_charge_e": 1.76, "cell's_moment_μB": 0, "film's_strain_energy_eV": 3.59, "atoms_within_3.6_Å_of_the_guest_xyz": "O -0.23 -1.21 -1.03; O 1.32 0.90 -0.30; O -0.17 -0.55 1.58; O -0.94 1.45 0.07; Zn 0.93 2.14 1.16; Ga -1.89 0.14 1.92; Zn 1.05 -0.96 -2.43; In 0.17 2.53 -1.50; In 3.03 -0.09 0.30; Ga -2.60 1.45 -0.70; Ga -1.22 -2.77 -0.77; O -3.12 0.09 0.53; O 0.85 1.03 -2.92; O 2.65 -1.44 -1.39; O 2.43 1.05 2.06; O 2.53 -1.82 1.42; In 1.35 -0.44 3.20"}, "highest_top": {"distance_from_the_lowest_site_Å": 8.2, "film's_bonds_changed_since_then": {"broken": {"In–O": 3, "Zn–O": 3}, "made": {"Ga–O": 1, "In–O": 3, "Zn–O": 3}}, "neighbours_Å": "O 1.54, O 1.58, O 1.63", "guest's_Bader_charge_e": 1.75, "cell's_moment_μB": 0, "film's_strain_energy_eV": 4.0, "atoms_within_3.6_Å_of_the_guest_xyz": "O 0.66 -1.35 0.33; O -0.50 0.97 1.14; O 0.60 0.26 -1.49; O -2.11 -1.08 -0.62; Ga 1.59 -1.40 -1.30; Zn 1.86 1.59 -0.69; In -2.55 0.47 0.80; O 2.73 0.88 0.84; Ga 0.73 -2.13 2.03; In -0.90 -2.87 -0.64; Zn -0.21 2.97 0.97; O 0.62 3.01 -0.87; O 0.32 -2.22 -2.33; O -2.63 1.55 -1.16; Zn 0.11 0.63 3.31; Ga 0.04 -0.43 -3.43; O -0.81 -3.06 1.64"}, "hops": [{"top_eV": 2.49, "neighbours_at_the_top_Å": "O 1.63, O 1.66, O 1.69, O 1.73", "next_site_eV": 1.49, "neighbours_there_Å": "O 1.56, O 1.59, O 1.80, O 1.80", "guest_moves_Å": 3.4, "film's_largest_move_Å": 2.3, "lesser_sites_passed": 3}, {"top_eV": 1.94, "neighbours_at_the_top_Å": "O 1.52, O 1.61, O 1.67", "next_site_eV": 0.49, "neighbours_there_Å": "O 1.55, O 1.56, O 1.61", "guest_moves_Å": 2.6, "film's_largest_move_Å": 1.3, "lesser_sites_passed": 1}, {"top_eV": 2.37, "neighbours_at_the_top_Å": "O 1.53, O 1.55, O 1.62", "next_site_eV": 0.78, "neighbours_there_Å": "O 1.63, O 1.68, O 1.71, O 1.74", "guest_moves_Å": 2.9, "film's_largest_move_Å": 2.4, "lesser_sites_passed": 4}, {"top_eV": 2.66, "neighbours_at_the_top_Å": "O 1.54, O 1.58, O 1.63", "next_site_eV": 2.07, "neighbours_there_Å": "O 1.62, O 1.62, O 1.63, O 1.82, Zn 2.65", "guest_moves_Å": 3.7, "film's_largest_move_Å": 2.2, "lesser_sites_passed": 8}, {"top_eV": 2.49, "neighbours_at_the_top_Å": "O 1.51, O 1.58, O 1.60, Zn 2.37", "next_site_eV": 1.0, "neighbours_there_Å": "O 1.62, O 1.65, O 1.67, O 1.71", "guest_moves_Å": 3.9, "film's_largest_move_Å": 1.2, "lesser_sites_passed": 5}, {"top_eV": 1.52, "neighbours_at_the_top_Å": "O 1.53, O 1.56, O 1.63", "next_site_eV": 1.52, "neighbours_there_Å": "O 1.53, O 1.56, O 1.64", "guest_moves_Å": 0.6, "film's_largest_move_Å": 0.7}], "film's_bonds_changed_at_the_end": {"broken": {"In–O": 3, "Zn–O": 1}, "made": {"Ga–O": 1, "In–O": 3, "Zn–O": 1}}, "lasting_change_in_the_film_eV": -0.53}}, "cell 3": {"search": "562 pulls and 22 bands met 277 sites and 60 converged saddles, in 22,293 force calls, of which the last 3,799 gained little or nothing. It had gone on from a lower site that was found after it first ended.", "barrier_eV": {"r²SCAN": 1.9, "r²SCAN+rVV10": 1.92, "PBEsol": 1.72, "HSE06": 1.9, "DD-PBE0": 1.91}, "r²SCAN": {"lowest_site": {"film's_bonds_changed": {"broken": {"Ga–O": 2, "Zn–O": 3}, "made": {"Zn–O": 2}}, "neighbours_Å": "O 1.67, O 1.67, O 1.68, O 1.69", "guest's_Bader_charge_e": 1.76, "cell's_moment_μB": 0, "film's_strain_energy_eV": 4.15, "atoms_within_3.6_Å_of_the_guest_xyz": "O 1.40 -0.70 -0.58; O -0.31 -0.05 1.64; O -1.54 -0.35 -0.57; O 0.50 1.55 -0.42; Ga 2.33 1.15 -0.11; Zn 0.14 1.74 2.22; In -2.49 0.73 1.12; Zn -1.95 -2.11 0.17; Zn 1.24 -0.95 -2.52; O 2.18 1.16 1.75; Zn -1.87 -0.41 -2.53; Zn 2.18 -2.38 0.05; O -0.57 -3.05 -1.01; O -0.15 0.20 -3.26; In 0.18 2.20 -2.43; O -1.49 2.59 1.50; Ga -0.76 -1.15 3.12; O -0.69 -2.90 1.79; Zn -0.44 3.56 0.11"}, "highest_top": {"distance_from_the_lowest_site_Å": 4.8, "film's_bonds_changed_since_then": {"broken": {"In–O": 2, "Zn–O": 6}, "made": {"Ga–O": 2, "In–O": 2, "Zn–O": 3}}, "neighbours_Å": "O 1.48, O 1.60, O 1.64", "guest's_Bader_charge_e": 1.75, "cell's_moment_μB": 0, "film's_strain_energy_eV": 5.43, "atoms_within_3.6_Å_of_the_guest_xyz": "O 1.28 -0.41 -0.62; O -0.37 0.91 1.26; O -1.40 -0.47 -0.71; O 0.11 -1.79 1.61; O -0.11 2.08 -1.41; In -1.80 -1.25 1.34; Ga -0.39 2.59 0.33; Zn 2.66 -0.30 0.71; In -1.43 0.87 -2.45; Zn 1.93 -2.05 -1.29; In -1.19 -2.26 -1.91; O 2.13 -0.26 2.62; In 1.00 1.56 2.90; O -1.71 -3.09 -0.03; O 1.09 3.09 1.36; O -0.51 -0.77 -3.43"}, "hops": [{"top_eV": 1.26, "neighbours_at_the_top_Å": "O 1.55, O 1.59, O 1.66, O 2.21, Zn 2.29", "next_site_eV": 0.09, "neighbours_there_Å": "O 1.64, O 1.64, O 1.65, O 1.73", "guest_moves_Å": 2.1, "film's_largest_move_Å": 2.1, "lesser_sites_passed": 2}, {"top_eV": 1.86, "neighbours_at_the_top_Å": "O 1.54, O 1.55, O 1.75, O 2.11, Zn 2.28", "next_site_eV": 0.3, "neighbours_there_Å": "O 1.57, O 1.57, O 1.66, O 1.79", "guest_moves_Å": 3.7, "film's_largest_move_Å": 1.1, "lesser_sites_passed": 4}, {"top_eV": 1.9, "neighbours_at_the_top_Å": "O 1.48, O 1.60, O 1.64", "next_site_eV": 0.86, "neighbours_there_Å": "O 1.51, O 1.58, O 1.60", "guest_moves_Å": 3.1, "film's_largest_move_Å": 0.9, "lesser_sites_passed": 4}, {"top_eV": 1.53, "neighbours_at_the_top_Å": "O 1.58, O 1.61, O 1.64", "next_site_eV": 0.76, "neighbours_there_Å": "O 1.54, O 1.55, O 1.59", "guest_moves_Å": 0.7, "film's_largest_move_Å": 1.7, "lesser_sites_passed": 3}, {"top_eV": 1.77, "neighbours_at_the_top_Å": "O 1.49, O 1.49", "next_site_eV": 0.41, "neighbours_there_Å": "O 1.55, O 1.58, O 1.59", "guest_moves_Å": 2.6, "film's_largest_move_Å": 0.9}, {"top_eV": 1.52, "neighbours_at_the_top_Å": "O 1.47, O 1.48", "next_site_eV": 1.44, "neighbours_there_Å": "O 1.51, O 1.53, O 1.57", "guest_moves_Å": 2.8, "film's_largest_move_Å": 1.2, "lesser_sites_passed": 2}], "film's_bonds_changed_at_the_end": {"broken": {"Zn–O": 9}, "made": {"Ga–O": 2, "Zn–O": 5}}, "lasting_change_in_the_film_eV": -1.2}}}, "doubts": ["Some of these results are doubtful; see the notes after them."], "notes_on_the_results": {"doubts": ["In the single step over the highest top in cell 1, one of the film's atoms moves 1.2 Å, and the guest only 0.5 Å. That may be what frees the guest, or a lower chain may avoid it."]}, "run_times": ["further relaxations at one charge, in r²SCAN at the searches' cutoff, in our DFT code, 3 runs (106 atoms): 1,017 to 3,121 s each on 8 vCPUs (AMD EPYC, Intel Xeon).", "a stretch of the search for hops, in r²SCAN at the searches' cutoff, in our DFT code, 7 runs (106 atoms): 7 to 7,527 s each on 16 vCPUs (AMD EPYC, AMD EPYC 9755, Intel Xeon, Intel Xeon 6975P-C).", "searches for saddles and their ends with a learned potential, and not DFT, 4 runs (106 atoms): 497 to 644 s each on one shared H100.", "saddles from proposed paths, in r²SCAN at the searches' cutoff, in our DFT code, 2 runs (106 atoms): 3,341 to 3,380 s each on 8 vCPUs (AMD EPYC, Intel Xeon).", "bands that could complete a lower chain, in r²SCAN at the searches' cutoff, in our DFT code, 5 runs (106 atoms): 32 to 50 s each on one H100.", "single points in r²SCAN, with the search for lower states, in our DFT code, 13 runs (105 to 106 atoms): 60 to 749 s each on 8 vCPUs (AMD EPYC, AMD EPYC 9755, Intel Xeon).", "single points in r²SCAN, then r²SCAN+rVV10, then PBEsol, with the search for lower states, in our DFT code, 8 runs (106 atoms): 92 to 226 s each on 8 vCPUs (AMD EPYC, AMD EPYC 9755, Intel Xeon).", "single points in HSE06, then DD-PBE0, with the search for lower states, in our DFT code, 6 runs (106 atoms): 16 to 32 s each on one H100.", "single points in HSE06, then DD-PBE0, with the search for lower states, in our DFT code, 2 runs (106 atoms): 523 to 732 s each on 16 vCPUs (Intel Xeon).", "relaxations of the film with the guest taken out, in r²SCAN at the searches' cutoff, in our DFT code, 4 runs (105 atoms): 169 to 384 s each on 4 vCPUs (AMD EPYC, AMD EPYC 9755, Intel Xeon).", "a stretch of the search for hops, in r²SCAN at the searches' cutoff, in our DFT code, 2 runs (106 atoms): 765 to 806 s each on one H100."]}